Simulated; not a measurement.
{"material": "amorphous Si₂N₂O", "defect": "Br in place of O", "method": "These results are calculated by density functional theory, in the hybrid HSE06 unless a key names another functional. The film is modelled by 6 periodic cells, with no surface, which were chosen from 32 for a low energy, a wide gap and few dangling bonds. First the learned potential PET-MAD-S 1.6 quenched 1 from the melt at about 60 K/ps, with springs to keep hot anions from pairing; learned NEP potentials quenched 5 from the melt at about 4 K/ps and a chosen density, with springs against gas molecules, and the learned PET-MAD-S 1.6 annealed those. r²SCAN then aged each by keeping whichever of over 100 local disturbances lowered it, and r²SCAN+rVV10 relaxed it to zero stress. Plain r²SCAN then relaxed its atoms once more. Each site is a random O atom of a cell. The film only relaxes about the defect, and isn't melted or annealed with it, so an impurity that was there during growth may be bonded otherwise. Our plane-wave PAW DFT code relaxed each charge at fixed volume and spin, first in r²SCAN (500 eV) from distorted starts and from the neighbouring charges' structures, and then in HSE06 (450 eV) from the best of those, at the k-point (¼, ¼, ¼), with Γ too for the band edges. Spin–orbit coupling and zero-point motion are left out. Charged cells have Kumagai and Oba's correction, and vertical levels that of Gake et al., both in our own code, with the film's dielectric constants from perturbation theory in r²SCAN, at Γ in one to three of its cells.", "known_error": "In our tests, mostly on vacancies, H and main-group guests in oxides and nitrides, a site's thermodynamic level in HSE06 moved by 0.05 eV in VASP at the same structures (root mean square), by 0.2 in a cell four times as large, and by 0.2 with 60% more starts, which moved a mean of six sites by 0.1. Most hardly moved, and a few by 1 eV or more. Those starts moved HSE06's vertical levels by 0.4 eV, and formation energies in both HSE06 and r²SCAN by 0.2, apart from two sites in Si₃N₄. Where we compared them, HSE06's gaps of such cells lay from about 1.5 eV under measured ones (SiO₂ and AlN) to about 1 over (Nb₂O₅), so whether a level near an edge is in a real film's gap isn't settled.", "check_against_measurements": "We found no measured level of an identified defect in an amorphous nitride. In HSE06, eleven vertical levels in amorphous oxides were 0.9 eV from measured absorption, photoemission and detrapping energies (root mean square), which misses our bar of 0.6, though an absorption also has the attraction that these leave out. The error in a change was 1.2 eV, against 2.1 for predicting none. HSE06's thermodynamic levels in two silicate glasses failed against redox potentials in melts: under 80% of pairs were in order, and changes were worse than predicting none. A melt compensates each charge and these cells don't, and the errors follow the defect's charge, by about 1 eV for each unit.", "definitions": "A level is the Fermi level at which two relaxed charges are equal in energy, whatever barrier lies between them. A vertical level keeps the atoms of its first charge, and has no attraction between electron and hole. Each method's edges are its own highest filled and lowest empty levels of the same cell with nothing added. They can be tail states, and they and the film's own traps can lie on the miscoordinated atoms that a fast quench leaves. U is the level at which a charge gains an electron less that at which it loses one. It is given only at sites where every carrier is on or beside the defect, so its mean needn't be the difference of the mean levels. A carrier counts as spread if under about half of it lies in a sphere of 15 atoms' volume. So small a cell can't hold a shallow, hydrogen-like state. A state with no unpaired electron is spin-restricted. Each method has its own state of each charge, which is the lowest that it found, except that one with a spread carrier has to be 0.7 eV lower to count, and one with a carrier trapped elsewhere 0.5 eV. Charges that weren't tried can be lower, as the film itself can trap further carriers. A bond is any contact within 0.45 Å of the covalent radii's sum that no third atom bridges at over 80°. Formation energies have the Fermi level at the method's own valence edge, and exchange atoms with solid Br₂ and O₂ molecules. They leave out what the glass itself gained, where undoing the defect shows a gain. An atom's spin or share is that in its Voronoi cell.", "charges_tried": ["+1", "0", "−1"], "site": "3 of 6", "place_angstrom": [0.08, 9.72, 2.98], "bonds_of_the_O_that_was_there_in_r2scan": "Si at 1.62, Si at 1.64 Å", "the_host_cells_atoms_by_number_of_bonds_in_r2scan": {"N": {"2": 1, "3": 42, "4": 1}, "O": {"2": 22}, "Si": {"4": 44}}, "structure_before_relaxing_made_from_the_r2scan_host": {"lattice_angstrom": [[10.882, 0.043, 0.028], [0.043, 10.531, -0.112], [0.028, -0.112, 10.928]], "positions_angstrom": {"N1": [3.54, 1.75, 7.59], "N2": [4.37, 1.35, 4.31], "N3": [6.91, 5.54, 5.62], "N4": [8.77, 7.48, 9.7], "N5": [7.25, 0.51, 3.97], "N6": [9.35, 7.92, 1.51], "N7": [2.83, 6.59, 3.69], "N8": [6.58, 8.0, 3.61], "N9": [4.87, 3.47, 5.88], "N10": [1.33, 0.74, 10.61], "N11": [2.66, 8.43, 6.0], "N12": [3.5, 10.51, 1.54], "N13": [9.22, 5.3, 0.28], "N14": [0.47, 10.29, 5.78], "N15": [8.69, 10.05, 10.65], "N16": [6.85, 6.48, 1.31], "N17": [10.92, 7.11, 3.71], "N18": [3.89, 5.09, 1.37], "N19": [2.04, 6.16, 10.32], "N20": [1.95, 9.88, 8.11], "N21": [6.34, 1.31, 6.62], "N22": [5.47, 5.63, 9.98], "N23": [1.88, 7.98, 1.6], "N24": [10.77, 5.55, 8.6], "N25": [2.93, 4.0, 3.85], "N26": [4.69, 7.68, 1.34], "N27": [8.09, 1.67, 8.77], "N28": [4.8, 7.43, 5.56], "N29": [6.72, 2.89, 4.08], "N30": [7.58, 9.65, 8.17], "N31": [2.05, 2.85, 5.73], "N32": [10.25, -0.04, 8.55], "N33": [5.35, 5.42, 3.75], "N34": [8.02, 5.11, 8.52], "N35": [9.54, 5.86, 6.01], "N36": [0.86, 2.49, 1.92], "N37": [0.3, 8.65, 10.29], "N38": [3.69, 9.12, 3.49], "N39": [1.55, 3.73, 10.6], "N40": [7.3, 3.44, 10.73], "N41": [10.88, 4.27, 4.09], "N42": [4.73, 9.72, 7.41], "N43": [5.84, 3.13, 8.7], "N44": [8.96, 3.05, 2.29], "O45": [6.29, 0.71, 10.39], "O46": [0.34, 7.77, 7.07], "O47": [1.95, 0.72, 3.89], "O48": [6.03, 8.27, 9.91], "O49": [2.86, 8.91, 10.51], "O50": [10.34, 1.63, 4.09], "O51": [3.95, 7.26, 8.25], "O52": [1.28, 5.48, 6.0], "O53": [9.19, 1.22, 6.46], "O54": [0.64, 2.01, 7.7], "O55": [7.22, 1.41, 1.57], "O56": [8.78, 5.78, 3.1], "O57": [8.95, 8.87, 4.18], "O58": [8.04, 3.49, 6.53], "O59": [10.03, 2.57, 10.71], "O60": [1.28, 5.42, 1.89], "O61": [6.84, 9.31, 5.75], "O62": [6.55, 7.17, 7.9], "O63": [6.74, 9.43, 1.44], "O64": [3.84, 0.51, 9.84], "O65": [2.2, 4.15, 8.12], "Si66": [9.97, 5.73, 4.25], "Si67": [1.35, 4.88, 9.32], "Si68": [1.69, 7.78, 10.83], "Si69": [1.44, 6.79, 2.74], "Si70": [4.1, 8.18, 6.9], "Si71": [7.39, 8.16, 8.93], "Si72": [6.05, 1.45, 4.75], "Si73": [6.26, 7.97, 1.94], "Si74": [8.14, 5.13, 6.73], "Si75": [8.88, 3.58, 0.58], "Si76": [2.27, 5.05, 0.65], "Si77": [10.57, 2.9, 3.01], "Si78": [2.83, 0.15, 0.1], "Si79": [5.19, 6.1, 0.76], "Si80": [2.08, 2.7, 7.38], "Si81": [3.43, 8.73, 1.81], "Si82": [6.05, 4.27, 4.82], "Si83": [6.04, 6.73, 4.68], "Si84": [7.97, 2.02, 7.12], "Si85": [0.76, 10.09, 9.39], "Si86": [3.78, 5.25, 3.12], "Si87": [1.28, 9.05, 6.69], "Si88": [0.08, 6.16, 6.92], "Si89": [3.43, 7.88, 4.6], "Si90": [3.47, 0.17, 8.29], "Si91": [5.33, 7.04, 9.05], "Si92": [7.73, 2.02, 2.98], "Si93": [10.62, 0.82, 7.11], "Si94": [6.78, 2.12, 9.77], "Si95": [1.5, 4.24, 4.89], "Si96": [6.36, 10.09, 7.05], "Si97": [6.67, 4.49, 9.46], "Si98": [7.17, 0.12, 0.64], "Si99": [3.39, 0.25, 3.37], "Si100": [0.43, 0.3, 4.22], "Si101": [3.54, 2.79, 4.89], "Si102": [10.03, 8.44, 3.06], "Si103": [8.55, 6.32, 1.54], "Si104": [0.7, 2.42, 0.31], "Si105": [5.05, 2.54, 7.3], "Si106": [9.27, 5.8, 9.52], "Si107": [8.68, 0.1, 9.11], "Si108": [9.56, 8.53, 10.86], "Si109": [7.42, 9.37, 4.25], "Br110": [0.08, 9.72, 2.98]}}, "gap_in_hse06_ev": 4.23, "gap_in_r2scan_ev": 3.28, "levels": [{"charges": "+1/0", "above_valence_edge_in_hse06_ev": 3.05, "below_conduction_edge_in_hse06_ev": 1.18, "above_valence_edge_in_r2scan_ev": 2.35, "notes_on_hse06": ["Here the spin changes on the atoms beside the Br, and hardly on the Br itself."]}, {"charges": "0/−1", "above_valence_edge_in_hse06_ev": 1.65, "below_conduction_edge_in_hse06_ev": 2.59, "above_valence_edge_in_r2scan_ev": 1.04, "notes_on_hse06": ["Here the spin changes on the atoms beside the Br, and hardly on the Br itself."]}, {"charges": "+1/−1", "above_valence_edge_in_hse06_ev": 2.35, "below_conduction_edge_in_hse06_ev": 1.89, "above_valence_edge_in_r2scan_ev": 1.7}], "vertical_levels": [{"from_charge": "0", "to_charge": "+1", "above_valence_edge_in_hse06_ev": 0.95, "below_conduction_edge_in_hse06_ev": 3.28}, {"from_charge": "0", "to_charge": "−1", "above_valence_edge_in_hse06_ev": 4.53, "below_conduction_edge_in_hse06_ev": -0.29, "notes_on_hse06": ["Here it lies within the conduction band."]}], "u_by_charge_in_hse06_ev": {"0": -1.4}, "states_in_hse06": [{"charge": "+1", "unpaired_electrons": 0, "lowest_of_the_charges_tried_at_fermi_levels": "below 2.35 eV", "formation_energy_in_r2scan_ev": 4.3, "correction_included_in_hse06_ev": 0.35, "bonds_of_the_added_Br": "Si at 2.17 Å", "other_minima": [{"uncorrected_energy_over_this_in_hse06_ev": 0.22, "unpaired_electrons": 0}], "unpaired_electrons_tried_in_either_method": [0], "starts": {"HSE06": 2, "r²SCAN": 8}, "largest_force_ev_per_angstrom": 0.01, "relaxed_positions_of_atoms_that_moved_over_0.15_angstrom": {"N6": [9.25, 7.81, 1.43], "N14": [0.66, 10.56, 5.95], "N31": [1.91, 2.68, 5.66], "N41": [10.91, 4.43, 4.05], "O50": [10.56, 1.94, 4.3], "O54": [0.61, 2.11, 7.82], "Si93": [10.6, 0.89, 7.29], "Si100": [0.97, 1.21, 4.89], "Si102": [9.91, 8.43, 2.92], "Br110": [-0.18, 10.27, 2.18]}}, {"charge": "0", "unpaired_electrons": 1, "carriers": "on or beside the defect", "formation_energy_in_r2scan_ev": 6.65, "bonds_of_the_added_Br": "Si at 2.23, Si at 2.61 Å", "atoms_with_most_spin": [{"atom": "Si100", "spin": 0.53, "from_the_added_atom_angstrom": 2.6, "bonds": "O at 1.62, O at 1.65, N at 1.73, Br at 2.61 Å"}, {"atom": "Br110", "spin": 0.14}], "unpaired_electrons_tried_in_either_method": [1], "starts": {"HSE06": 1, "r²SCAN": 18}, "largest_force_ev_per_angstrom": 0.044, "relaxed_positions_of_atoms_that_moved_over_0.15_angstrom": {"N6": [9.27, 7.78, 1.4], "N14": [0.59, 10.42, 5.98], "N15": [8.61, 9.93, 10.56], "O50": [10.45, 1.73, 4.22], "O54": [0.68, 2.1, 7.84], "O57": [8.95, 8.95, 4.04], "Si93": [10.67, 0.92, 7.25], "Si100": [0.48, 0.33, 4.41], "Si102": [9.93, 8.42, 2.88], "Br110": [-0.27, 10.26, 1.88]}}, {"charge": "−1", "unpaired_electrons": 0, "carriers": "on or beside the defect", "lowest_of_the_charges_tried_at_fermi_levels": "above 2.35 eV", "formation_energy_in_r2scan_ev": 7.69, "correction_included_in_hse06_ev": 0.05, "bonds_of_the_added_Br": "Si at 2.26, Si at 2.48 Å", "shortest_new_or_shortened_unbridged_contacts_between_the_films_cations": ["Si77–Si92 at 2.31 Å"], "unpaired_electrons_tried_in_either_method": [0, 2], "starts": {"HSE06": 1, "r²SCAN": 26}, "largest_force_ev_per_angstrom": 0.041, "relaxed_positions_of_atoms_that_moved_over_0.15_angstrom": {"N2": [4.42, 1.45, 4.2], "N4": [8.76, 7.57, 9.54], "N5": [6.97, 0.2, 3.91], "N6": [9.23, 7.7, 1.4], "N13": [9.26, 5.41, -0.01], "N34": [7.95, 5.19, 8.4], "N36": [0.55, 2.41, 2.05], "N39": [1.46, 3.73, 10.72], "N40": [7.26, 3.54, 10.55], "N44": [8.43, 4.19, 1.91], "O45": [6.4, 0.9, 10.73], "O47": [2.09, 0.61, 4.02], "O50": [10.71, 1.81, 4.62], "O55": [7.87, 1.55, 1.76], "O56": [8.87, 6.26, 3.3], "O61": [6.93, 9.1, 5.89], "Si66": [10.08, 5.8, 4.37], "Si72": [6.15, 1.41, 4.52], "Si75": [8.81, 3.8, 0.3], "Si77": [10.44, 2.83, 3.33], "Si92": [8.18, 2.78, 2.86], "Si97": [6.59, 4.53, 9.32], "Si98": [7.4, 0.28, 0.88], "Si100": [0.6, 0.4, 4.48], "Si102": [9.64, 7.93, 3.05], "Si103": [8.46, 5.95, 1.51], "Si104": [0.58, 2.42, 0.42], "Si106": [9.23, 5.91, 9.35], "Si109": [7.34, 9.24, 4.32], "Br110": [-0.17, 10.05, 2.45]}}]}